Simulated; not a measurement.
{"material": "amorphous Lu₂O₃ on In₂AsP", "family": "amorphous insulators on silicon, germanium and other cubic channels", "design": {"channel": "In2AsP", "host": "Lu", "guest": null, "share": 0.3, "nitrogen": 0}, "what": "one periodic stack of amorphous Lu₂O₃ and In₂AsP(001), with two interfaces", "formula": "In48Lu58As20O99P20", "method": "A stack is periodic, with two abrupt interfaces on In₂AsP(001), and has no native oxide, interlayer, hydrogen or fixed charge. Both of the channel's faces end in In. The insulator has just enough extra anions to take the electrons of the faces' cut bonds. The channel is an unstrained, ordered cell of eight atoms, and not a random alloy. The insulator was melted and quenched between the faces by the learned potential PET-MAD, with every mass set to 25 u, under restraints that keep the channel whole, its back bonds free of anions, the anions apart and the film unpolarised. Then r²SCAN relaxed it for up to about eight steps at one k-point, with the channel's inner planes held, and lined up the two sides by the potentials at their atoms. The insulator's edges are medians over 6 cells of the glass alone, which PET-MAD quenched and r²SCAN relaxed. They are from PBE0 with 1/ε∞ of exact exchange, in one snapshot of PET-MAD's zero-point and 300 K vibrations. The channel's edges are HSE06's at r²SCAN's lattice, with the valence edge raised as spin–orbit coupling raises r²SCAN's. The code is our DFT code, but for the channel's lattice and spin–orbit shift and the glass's ε∞, which are VASP's.", "check_against_measurements": {"summary": "This method failed its check, against internal photoemission from one group on 12 channels and photoemission from seven groups on silicon. Between channels, a change in the insulator's conduction edge over the channel's valence edge was 0.68 eV off (root mean square), where 0.5 was allowed and predicting no change gives 0.70. A change of insulator was 0.69 eV off for electrons, against 0.64, and 0.87 for holes, against 0.92. Without silica, both were about twice as far off as predicting no change. Against internal photoemission, the conduction edges of insulators other than silica lay 0.5 eV too low on silicon, on average, and 0.5 eV too high on germanium. Barriers for holes were 0.7 eV too high on average, and Al₂O₃'s and HfO₂'s on silicon 0.9 to 2.3 eV too high. Nine of the alloy channels weren't compared, SiGe among them. The channel's gap, which the barrier for electrons subtracts, is unchecked, as are the density, the permittivity and the bonds.", "properties": {}}, "caveats": ["The potential feels no long-range field, and it sets where the ions near the interface end up, and so the interface's dipole. Melting eight pairs again in r²SCAN moved their mean barriers by up to 0.7 eV, and the standard errors leave that out.", "A stack has a gap if r²SCAN gives it over 0.3 eV at its one k-point. The others are averaged in, and the mean is unsound if they are the majority.", "By our own rule, a cell is partly crystallised if its cations' strongest Bragg peak is over half a perfect crystal's. Glassy ones have 0.15 to 0.4 of it, and some lie between.", "The hybrid's gaps of these glasses can miss those of real films by about 2 eV either way. Silica's is 9.9 eV against a measured 8.9 (Afanas'ev and Stesmans, 2000)."], "this_stack": {"electron_barrier_ev": 2.825, "hole_barrier_ev": 1.926, "r2scan_gap_at_one_k_point_ev": 1.531}, "mean_of_all_stacks": {"electron_barrier_ev": 2.565, "hole_barrier_ev": 2.186, "percent_with_a_gap": 100.0}, "partly_crystallised": false, "strongest_bragg_peak_of_the_cations": 0.31, "mean_atom_of_the_channel_faces": {"bonds_to_insulator_anions": 2.375, "bonds_to_insulator_cations": 0.188, "bonds_along_the_face": 0.0, "share_with_under_four_bonds": 0.0}, "largest_force_left_ev_angstrom": 0.667, "quench_ps": 14.4, "structure_from_learned_potential": {"lattice_angstrom": [[12.012, 0.0, 0.0], [0.0, 12.012, 0.0], [0.0, 0.0, 32.171]], "sites_fractional": [["In", 0.9955, 0.0288, 0.4359], ["In", 0.2292, 0.2303, 0.4598], ["In", 0.0329, 0.5066, 0.4741], ["In", 0.2321, 0.7375, 0.4668], ["In", 0.5089, 0.0187, 0.4807], ["In", 0.7314, 0.2625, 0.4831], ["In", 0.516, 0.5063, 0.4736], ["In", 0.7264, 0.735, 0.4665], ["P", 0.1245, 0.3797, 0.4192], ["As", 0.3848, 0.1204, 0.4218], ["P", 0.1304, 0.8736, 0.4158], ["As", 0.3773, 0.6225, 0.4246], ["P", 0.6283, 0.3772, 0.4259], ["As", 0.844, 0.1579, 0.4124], ["P", 0.6241, 0.8839, 0.4236], ["As", 0.8811, 0.6191, 0.4276], ["In", 0.0043, 0.2555, 0.3712], ["In", 0.254, 0.003, 0.3721], ["In", 0.0007, 0.7456, 0.3737], ["In", 0.249, 0.5034, 0.3733], ["In", 0.5081, 0.2525, 0.375], ["In", 0.7417, 0.9981, 0.3724], ["In", 0.5069, 0.7547, 0.3757], ["In", 0.7497, 0.4995, 0.3758], ["P", 0.125, 0.125, 0.3267], ["As", 0.375, 0.375, 0.3267], ["P", 0.125, 0.625, 0.3267], ["As", 0.375, 0.875, 0.3267], ["P", 0.625, 0.125, 0.3267], ["As", 0.875, 0.375, 0.3267], ["P", 0.625, 0.625, 0.3267], ["As", 0.875, 0.875, 0.3267], ["In", 0.004, 0.0, 0.28], ["In", 0.246, 0.25, 0.28], ["In", 0.004, 0.5, 0.28], ["In", 0.246, 0.75, 0.28], ["In", 0.504, 0.0, 0.28], ["In", 0.746, 0.25, 0.28], ["In", 0.504, 0.5, 0.28], ["In", 0.746, 0.75, 0.28], ["P", 0.125, 0.375, 0.2334], ["As", 0.375, 0.125, 0.2334], ["P", 0.125, 0.875, 0.2334], ["As", 0.375, 0.625, 0.2334], ["P", 0.625, 0.375, 0.2334], ["As", 0.875, 0.125, 0.2334], ["P", 0.625, 0.875, 0.2334], ["As", 0.875, 0.625, 0.2334], ["In", 0.004, 0.25, 0.1867], ["In", 0.246, 0.0, 0.1867], ["In", 0.004, 0.75, 0.1867], ["In", 0.246, 0.5, 0.1867], ["In", 0.504, 0.25, 0.1867], ["In", 0.746, 0.0, 0.1867], ["In", 0.504, 0.75, 0.1867], ["In", 0.746, 0.5, 0.1867], ["P", 0.125, 0.125, 0.14], ["As", 0.375, 0.375, 0.14], ["P", 0.125, 0.625, 0.14], ["As", 0.375, 0.875, 0.14], ["P", 0.625, 0.125, 0.14], ["As", 0.875, 0.375, 0.14], ["P", 0.625, 0.625, 0.14], ["As", 0.875, 0.875, 0.14], ["In", 0.0039, 0.9999, 0.0922], ["In", 0.2414, 0.2521, 0.095], ["In", 0.0034, 0.5049, 0.0916], ["In", 0.2459, 0.7466, 0.095], ["In", 0.5076, 0.9977, 0.0954], ["In", 0.7513, 0.2443, 0.0914], ["In", 0.5141, 0.4955, 0.0927], ["In", 0.7502, 0.7444, 0.0919], ["P", 0.1374, 0.3822, 0.0448], ["As", 0.3708, 0.1206, 0.0518], ["P", 0.116, 0.8544, 0.047], ["As", 0.3819, 0.6239, 0.0471], ["P", 0.629, 0.3664, 0.0408], ["As", 0.8782, 0.1212, 0.0404], ["P", 0.6275, 0.8796, 0.0471], ["As", 0.8594, 0.6044, 0.0417], ["In", 0.0008, 0.2764, 0.0004], ["In", 0.2516, 0.9844, 0.0098], ["In", 0.9651, 0.7407, 0.9927], ["In", 0.2975, 0.4655, 1.0], ["In", 0.4878, 0.2424, 0.0022], ["In", 0.7252, 0.9961, 0.9899], ["In", 0.4904, 0.773, 0.0027], ["In", 0.7606, 0.4493, 0.9843], ["O", 0.4115, 0.9467, 0.8607], ["Lu", 0.0374, 0.7822, 0.8906], ["Lu", 0.1326, 0.7209, 0.566], ["O", 0.8413, 0.2982, 0.7073], ["Lu", 0.4747, 0.9866, 0.924], ["O", 0.2329, 0.3806, 0.7761], ["O", 0.5238, 0.8833, 0.5228], ["Lu", 0.6432, 0.4497, 0.8832], ["O", 0.0892, 0.0749, 0.564], ["Lu", 0.4357, 0.1849, 0.6416], ["O", 0.7389, 0.3421, 0.9271], ["O", 0.1685, 0.0376, 0.9586], ["O", 0.5858, 0.0044, 0.7886], ["Lu", 0.903, 0.2725, 0.9071], ["Lu", 0.2205, 0.751, 0.9596], ["O", 0.7816, 0.6383, 0.6835], ["Lu", 0.8605, 0.4807, 0.5713], ["O", 0.0618, 0.6141, 0.8609], ["O", 0.0257, 0.189, 0.9432], ["Lu", 0.7784, 0.6974, 0.8304], ["O", 0.4839, 0.4102, 0.5267], ["O", 0.9615, 0.4744, 0.6875], ["Lu", 0.4707, 0.9997, 0.7364], ["Lu", 0.4588, 0.4726, 0.6889], ["O", 0.3903, 0.0817, 0.5255], ["Lu", 0.3808, 0.2879, 0.7623], ["O", 0.548, 0.2376, 0.7868], ["Lu", 0.1854, 0.4224, 0.5663], ["Lu", 0.0955, 0.9579, 0.518], ["O", 0.457, 0.459, 0.7557], ["Lu", 0.1967, 0.1602, 0.9132], ["O", 0.9201, 0.729, 0.795], ["O", 0.4035, 0.8919, 0.6849], ["Lu", 0.9833, 0.005, 0.9525], ["O", 0.2795, 0.5786, 0.9498], ["O", 0.235, 0.8385, 0.5209], ["O", 0.8024, 0.02, 0.5743], ["Lu", 0.0973, 0.4137, 0.7363], ["O", 0.2431, 0.8135, 0.608], ["O", 0.6382, 0.9004, 0.7016], ["O", 0.6005, 0.6429, 0.4966], ["Lu", 0.7764, 0.9798, 0.8827], ["Lu", 0.7849, 0.9949, 0.5122], ["Lu", 0.7606, 0.1969, 0.5823], ["O", 0.3797, 0.6437, 0.6887], ["O", 0.7964, 0.1722, 0.8684], ["O", 0.783, 0.5137, 0.7584], ["O", 0.079, 0.2486, 0.7011], ["O", 0.3778, 0.1407, 0.9055], ["O", 0.0834, 0.3838, 0.6175], ["O", 0.64, 0.9236, 0.9391], ["O", 0.3082, 0.3054, 0.5988], ["Lu", 0.2994, 0.8226, 0.8349], ["Lu", 0.4176, 0.6338, 0.9052], ["Lu", 0.3781, 0.9143, 0.5573], ["O", 0.135, 0.6261, 0.5036], ["O", 0.8451, 0.8589, 0.9703], ["Lu", 0.4017, 0.2528, 0.5457], ["O", 0.5435, 0.0974, 0.6808], ["Lu", 0.0876, 0.6753, 0.8022], ["O", 0.8696, 0.7224, 0.892], ["Lu", 0.5399, 0.9167, 0.6432], ["Lu", 0.5957, 0.436, 0.5787], ["O", 0.1016, 0.1197, 0.479], ["Lu", 0.7125, 0.7563, 0.9318], ["O", 0.5532, 0.2849, 0.8759], ["O", 0.6839, 0.8156, 0.8692], ["O", 0.1956, 0.9016, 0.7121], ["Lu", 0.0796, 0.5599, 0.651], ["O", 0.0169, 0.5374, 0.772], ["O", 0.5671, 0.5021, 0.8259], ["O", 0.7805, 0.3024, 0.7944], ["O", 0.7625, 0.1066, 0.7461], ["O", 0.9396, 0.9448, 0.4878], ["Lu", 0.8954, 0.4354, 0.8082], ["O", 0.4421, 0.7088, 0.8443], ["Lu", 0.3986, 0.5575, 0.808], ["Lu", 0.0199, 0.2191, 0.5327], ["O", 0.2458, 0.7505, 0.8966], ["Lu", 0.7, 0.1483, 0.8103], ["O", 0.7632, 0.8097, 0.5252], ["O", 0.0501, 0.6299, 0.943], ["O", 0.4047, 0.8612, 0.7755], ["O", 0.8103, 0.0841, 0.9412], ["O", 0.9229, 0.3993, 0.9631], ["O", 0.3846, 0.3132, 0.6885], ["O", 0.7217, 0.5887, 0.5723], ["Lu", 0.9615, 0.0256, 0.608], ["O", 0.5642, 0.1196, 0.9664], ["O", 0.34, 0.2648, 0.8326], ["O", 0.6739, 0.7772, 0.786], ["O", 0.4684, 0.785, 0.5965], ["O", 0.8017, 0.3955, 0.6244], ["O", 0.0127, 0.8547, 0.5635], ["O", 0.2025, 0.3384, 0.8994], ["Lu", 0.776, 0.4643, 0.6885], ["Lu", 0.0172, 0.0035, 0.8258], ["Lu", 0.9181, 0.1998, 0.7527], ["O", 0.5532, 0.2577, 0.5937], ["Lu", 0.5502, 0.8522, 0.8239], ["O", 0.334, 0.1114, 0.7545], ["O", 0.9389, 0.2144, 0.5915], ["O", 0.5351, 0.7185, 0.9443], ["Lu", 0.1599, 0.3033, 0.8314], ["O", 0.9847, 0.3995, 0.8718], ["O", 0.0544, 0.6937, 0.6962], ["Lu", 0.7462, 0.9234, 0.7596], ["O", 0.2385, 0.3038, 0.5185], ["O", 0.7946, 0.5269, 0.8532], ["Lu", 0.1718, 0.0878, 0.7215], ["O", 0.7979, 0.1537, 0.6463], ["O", 0.315, 0.5101, 0.8643], ["O", 0.8281, 0.9942, 0.8173], ["O", 0.4868, 0.521, 0.6224], ["O", 0.8586, 0.1737, 0.5139], ["Lu", 0.7606, 0.8039, 0.6715], ["O", 0.0172, 0.3109, 0.7875], ["O", 0.9609, 0.9543, 0.8895], ["O", 0.0135, 0.413, 0.5301], ["O", 0.3612, 0.8741, 0.9722], ["O", 0.0771, 0.015, 0.6595], ["O", 0.8705, 0.8375, 0.7236], ["Lu", 0.1648, 0.5173, 0.9014], ["O", 0.9753, 0.6269, 0.5905], ["Lu", 0.0215, 0.8671, 0.6922], ["O", 0.7471, 0.5734, 0.939], ["O", 0.9079, 0.8608, 0.6388], ["O", 0.6871, 0.8167, 0.6118], ["O", 0.1172, 0.136, 0.854], ["O", 0.2633, 0.6822, 0.7861], ["Lu", 0.3159, 0.773, 0.7281], ["O", 0.7396, 0.3564, 0.5416], ["Lu", 0.2589, 0.957, 0.6482], ["O", 0.0699, 0.8413, 0.953], ["Lu", 0.6097, 0.7425, 0.5561], ["Lu", 0.9067, 0.5498, 0.9069], ["O", 0.4993, 0.4854, 0.9151], ["O", 0.0311, 0.0587, 0.7616], ["O", 0.6211, 0.38, 0.7021], ["Lu", 0.9401, 0.2945, 0.6514], ["O", 0.1153, 0.8503, 0.8309], ["O", 0.2011, 0.4669, 0.6853], ["Lu", 0.2176, 0.3063, 0.6575], ["Lu", 0.4523, 0.1309, 0.8416], ["Lu", 0.8618, 0.7728, 0.5824], ["O", 0.4112, 0.0154, 0.6117], ["Lu", 0.3911, 0.3484, 0.8964], ["Lu", 0.9022, 0.6455, 0.7342], ["O", 0.6459, 0.1139, 0.4993], ["O", 0.6046, 0.0599, 0.8718], ["Lu", 0.693, 0.1963, 0.6953], ["O", 0.3724, 0.3352, 0.9681], ["Lu", 0.6584, 0.1885, 0.9152], ["Lu", 0.6306, 0.4085, 0.7746], ["O", 0.2189, 0.58, 0.5962], ["O", 0.2722, 0.1305, 0.6658], ["Lu", 0.3679, 0.6595, 0.6242]]}, "structure_after_r2scan": {"lattice_angstrom": [[12.012, 0.0, 0.0], [0.0, 12.012, 0.0], [0.0, 0.0, 32.171]], "sites_fractional": [["In", 0.9897, 0.0309, 0.4348], ["In", 0.2236, 0.2302, 0.4596], ["In", 0.0318, 0.5049, 0.4741], ["In", 0.2277, 0.7373, 0.4655], ["In", 0.5073, 0.0205, 0.4811], ["In", 0.7297, 0.2659, 0.4844], ["In", 0.5128, 0.5071, 0.4736], ["In", 0.7212, 0.7358, 0.4681], ["P", 0.1225, 0.3803, 0.4183], ["As", 0.3825, 0.1224, 0.4223], ["P", 0.1265, 0.8755, 0.415], ["As", 0.3756, 0.6237, 0.4243], ["P", 0.6267, 0.3783, 0.426], ["As", 0.8391, 0.1614, 0.4119], ["P", 0.6208, 0.8838, 0.4235], ["As", 0.8782, 0.6197, 0.4291], ["In", 0.0028, 0.2542, 0.3713], ["In", 0.2539, 0.0034, 0.3724], ["In", 0.998, 0.744, 0.3742], ["In", 0.2491, 0.5033, 0.3734], ["In", 0.5074, 0.2524, 0.3753], ["In", 0.7406, 0.9969, 0.3729], ["In", 0.5066, 0.7547, 0.3758], ["In", 0.7496, 0.5, 0.3765], ["P", 0.125, 0.125, 0.3267], ["As", 0.375, 0.375, 0.3267], ["P", 0.125, 0.625, 0.3267], ["As", 0.375, 0.875, 0.3267], ["P", 0.625, 0.125, 0.3267], ["As", 0.875, 0.375, 0.3267], ["P", 0.625, 0.625, 0.3267], ["As", 0.875, 0.875, 0.3267], ["In", 0.004, 0.0, 0.28], ["In", 0.246, 0.25, 0.28], ["In", 0.004, 0.5, 0.28], ["In", 0.246, 0.75, 0.28], ["In", 0.504, 0.0, 0.28], ["In", 0.746, 0.25, 0.28], ["In", 0.504, 0.5, 0.28], ["In", 0.746, 0.75, 0.28], ["P", 0.125, 0.375, 0.2334], ["As", 0.375, 0.125, 0.2334], ["P", 0.125, 0.875, 0.2334], ["As", 0.375, 0.625, 0.2334], ["P", 0.625, 0.375, 0.2334], ["As", 0.875, 0.125, 0.2334], ["P", 0.625, 0.875, 0.2334], ["As", 0.875, 0.625, 0.2334], ["In", 0.004, 0.25, 0.1867], ["In", 0.246, 0.0, 0.1867], ["In", 0.004, 0.75, 0.1867], ["In", 0.246, 0.5, 0.1867], ["In", 0.504, 0.25, 0.1867], ["In", 0.746, 0.0, 0.1867], ["In", 0.504, 0.75, 0.1867], ["In", 0.746, 0.5, 0.1867], ["P", 0.125, 0.125, 0.14], ["As", 0.375, 0.375, 0.14], ["P", 0.125, 0.625, 0.14], ["As", 0.375, 0.875, 0.14], ["P", 0.625, 0.125, 0.14], ["As", 0.875, 0.375, 0.14], ["P", 0.625, 0.625, 0.14], ["As", 0.875, 0.875, 0.14], ["In", 0.0039, 0.9991, 0.092], ["In", 0.2409, 0.2518, 0.0942], ["In", 0.0051, 0.5038, 0.0908], ["In", 0.2495, 0.7422, 0.0942], ["In", 0.5059, 0.999, 0.096], ["In", 0.7508, 0.2444, 0.0908], ["In", 0.5114, 0.4989, 0.0914], ["In", 0.7541, 0.7401, 0.0925], ["P", 0.1371, 0.38, 0.043], ["As", 0.3666, 0.1159, 0.0515], ["P", 0.1124, 0.8488, 0.0487], ["As", 0.3863, 0.6293, 0.0441], ["P", 0.6259, 0.3652, 0.0408], ["As", 0.8763, 0.1194, 0.0401], ["P", 0.628, 0.8761, 0.0523], ["As", 0.8583, 0.5994, 0.0423], ["In", 0.9969, 0.2733, 0.9989], ["In", 0.2455, 0.9767, 0.0104], ["In", 0.9632, 0.7364, 0.9929], ["In", 0.3008, 0.4648, 0.9998], ["In", 0.4821, 0.2413, 0.0029], ["In", 0.7181, 0.9876, 0.9928], ["In", 0.5001, 0.7854, 0.9981], ["In", 0.7544, 0.4438, 0.9824], ["O", 0.3978, 0.9452, 0.8633], ["Lu", 0.0394, 0.783, 0.8911], ["Lu", 0.1298, 0.7213, 0.5647], ["O", 0.8321, 0.3065, 0.7094], ["Lu", 0.4645, 0.989, 0.9272], ["O", 0.2214, 0.3692, 0.7745], ["O", 0.5176, 0.8831, 0.5217], ["Lu", 0.6431, 0.4276, 0.8711], ["O", 0.0945, 0.0709, 0.5614], ["Lu", 0.4285, 0.1851, 0.6416], ["O", 0.7324, 0.3422, 0.9242], ["O", 0.1577, 0.046, 0.9633], ["O", 0.5709, 0.0202, 0.7953], ["Lu", 0.8991, 0.2766, 0.9042], ["Lu", 0.219, 0.7415, 0.9595], ["O", 0.78, 0.647, 0.6823], ["Lu", 0.8612, 0.4883, 0.5699], ["O", 0.0607, 0.6145, 0.8608], ["O", 0.0127, 0.1853, 0.941], ["Lu", 0.7761, 0.7028, 0.8325], ["O", 0.4737, 0.4088, 0.5255], ["O", 0.9574, 0.4777, 0.6864], ["Lu", 0.4717, 0.0005, 0.7378], ["Lu", 0.4425, 0.4756, 0.6866], ["O", 0.3842, 0.0816, 0.5243], ["Lu", 0.3768, 0.2874, 0.7604], ["O", 0.5526, 0.2497, 0.7732], ["Lu", 0.1792, 0.4263, 0.5666], ["Lu", 0.0934, 0.9556, 0.5149], ["O", 0.4425, 0.4651, 0.7532], ["Lu", 0.1872, 0.1568, 0.9133], ["O", 0.9155, 0.7273, 0.7955], ["O", 0.4017, 0.8935, 0.6854], ["Lu", 0.9751, 0.0008, 0.9531], ["O", 0.2822, 0.5706, 0.9481], ["O", 0.2332, 0.837, 0.5192], ["O", 0.8039, 0.0221, 0.5752], ["Lu", 0.0889, 0.412, 0.7351], ["O", 0.2413, 0.8164, 0.6057], ["O", 0.6343, 0.9093, 0.704], ["O", 0.5975, 0.6405, 0.4988], ["Lu", 0.7802, 0.9803, 0.8791], ["Lu", 0.7833, 0.998, 0.5129], ["Lu", 0.7626, 0.1961, 0.5827], ["O", 0.3713, 0.648, 0.6867], ["O", 0.7899, 0.1671, 0.8685], ["O", 0.7803, 0.52, 0.756], ["O", 0.0664, 0.244, 0.7006], ["O", 0.3694, 0.142, 0.9065], ["O", 0.0755, 0.3857, 0.6168], ["O", 0.6021, 0.8957, 0.9562], ["O", 0.298, 0.3079, 0.5982], ["Lu", 0.2956, 0.8182, 0.8364], ["Lu", 0.4245, 0.6183, 0.9054], ["Lu", 0.3726, 0.916, 0.5568], ["O", 0.134, 0.6253, 0.5029], ["O", 0.8402, 0.8552, 0.9718], ["Lu", 0.3902, 0.2517, 0.5449], ["O", 0.5365, 0.1011, 0.6813], ["Lu", 0.0842, 0.675, 0.8018], ["O", 0.8708, 0.7252, 0.8927], ["Lu", 0.5368, 0.9239, 0.6439], ["Lu", 0.5834, 0.4273, 0.578], ["O", 0.0952, 0.1212, 0.4775], ["Lu", 0.7114, 0.7523, 0.9346], ["O", 0.5545, 0.2614, 0.8668], ["O", 0.682, 0.8204, 0.8736], ["O", 0.195, 0.9026, 0.7128], ["Lu", 0.0766, 0.5642, 0.6511], ["O", 0.0141, 0.5374, 0.771], ["O", 0.5629, 0.5104, 0.8211], ["O", 0.7522, 0.3299, 0.8037], ["O", 0.759, 0.1165, 0.7494], ["O", 0.9344, 0.9463, 0.4862], ["Lu", 0.8882, 0.4414, 0.8072], ["O", 0.4407, 0.7087, 0.8464], ["Lu", 0.3933, 0.5611, 0.8072], ["Lu", 0.0221, 0.2191, 0.5341], ["O", 0.2398, 0.7464, 0.8966], ["Lu", 0.6875, 0.1686, 0.8097], ["O", 0.7571, 0.818, 0.5247], ["O", 0.0537, 0.6277, 0.9438], ["O", 0.4051, 0.8622, 0.7769], ["O", 0.7938, 0.0679, 0.9415], ["O", 0.9176, 0.394, 0.9616], ["O", 0.3757, 0.3122, 0.6877], ["O", 0.7436, 0.6166, 0.5705], ["Lu", 0.9703, 0.0138, 0.6047], ["O", 0.5576, 0.119, 0.9672], ["O", 0.3377, 0.2571, 0.8306], ["O", 0.6704, 0.7907, 0.7899], ["O", 0.4661, 0.7924, 0.5965], ["O", 0.8014, 0.4054, 0.6225], ["O", 0.0087, 0.8553, 0.5614], ["O", 0.2, 0.3324, 0.8987], ["Lu", 0.7714, 0.4734, 0.6854], ["Lu", 0.0173, 0.9999, 0.8244], ["Lu", 0.9245, 0.1931, 0.7472], ["O", 0.5361, 0.2612, 0.5921], ["Lu", 0.5464, 0.8582, 0.8287], ["O", 0.3324, 0.1103, 0.7536], ["O", 0.9407, 0.2041, 0.5941], ["O", 0.539, 0.6886, 0.9469], ["Lu", 0.1519, 0.2996, 0.8303], ["O", 0.9873, 0.4006, 0.8703], ["O", 0.053, 0.6965, 0.6973], ["Lu", 0.7456, 0.9298, 0.7609], ["O", 0.225, 0.301, 0.5188], ["O", 0.7924, 0.5316, 0.8548], ["Lu", 0.174, 0.0854, 0.7216], ["O", 0.773, 0.1759, 0.6472], ["O", 0.3131, 0.5018, 0.8625], ["O", 0.8342, 0.9897, 0.8165], ["O", 0.4822, 0.5275, 0.6197], ["O", 0.8584, 0.1797, 0.5152], ["Lu", 0.7573, 0.8123, 0.6717], ["O", 0.0013, 0.3059, 0.7873], ["O", 0.9626, 0.9559, 0.8896], ["O", 0.009, 0.4147, 0.53], ["O", 0.354, 0.8712, 0.9719], ["O", 0.0771, 0.01, 0.6581], ["O", 0.866, 0.843, 0.7248], ["Lu", 0.1645, 0.5131, 0.8996], ["O", 0.9804, 0.6282, 0.5907], ["Lu", 0.0186, 0.8693, 0.6936], ["O", 0.7642, 0.5836, 0.9459], ["O", 0.9079, 0.858, 0.6389], ["O", 0.6818, 0.8271, 0.6124], ["O", 0.1126, 0.134, 0.8526], ["O", 0.2614, 0.6829, 0.7862], ["Lu", 0.3149, 0.7754, 0.7288], ["O", 0.7321, 0.3621, 0.542], ["Lu", 0.257, 0.9548, 0.648], ["O", 0.0689, 0.8407, 0.9541], ["Lu", 0.6071, 0.7493, 0.5569], ["Lu", 0.9076, 0.5521, 0.9077], ["O", 0.5074, 0.4669, 0.9075], ["O", 0.0301, 0.0501, 0.7592], ["O", 0.6118, 0.3964, 0.6975], ["Lu", 0.93, 0.2983, 0.6511], ["O", 0.113, 0.8485, 0.8307], ["O", 0.1963, 0.4649, 0.6852], ["Lu", 0.2083, 0.3043, 0.6564], ["Lu", 0.4429, 0.1165, 0.8422], ["Lu", 0.8565, 0.768, 0.5821], ["O", 0.406, 0.0185, 0.6114], ["Lu", 0.3881, 0.3366, 0.8936], ["Lu", 0.8986, 0.6492, 0.7338], ["O", 0.6446, 0.1156, 0.4998], ["O", 0.5944, 0.0385, 0.8807], ["Lu", 0.6767, 0.2106, 0.6997], ["O", 0.3738, 0.336, 0.9669], ["Lu", 0.6548, 0.1815, 0.9162], ["Lu", 0.6231, 0.423, 0.7684], ["O", 0.2169, 0.5827, 0.5961], ["O", 0.2648, 0.1307, 0.6647], ["Lu", 0.3644, 0.666, 0.6225]]}, "definitions": "The barrier for holes is the channel's valence edge less the insulator's, and that for electrons is the insulator's conduction edge less the channel's. By our own rule, the glass's valence edge passes over one filled level for every 20 anions, which in oxides usually puts it 0.2 to 0.7 eV under the highest, and with nitrogen can put it further. Its conduction edge passes over up to as many empty levels that are spread over fewer than ten atoms.", "run_times": ["r²SCAN and HSE06 on the channel's crystal in our DFT code (8 atoms): 118 s on 16 vCPUs (AMD EPYC).", "melt, quench and vibrations of the glass with PET-MAD, 6 runs (100 atoms): 776 to 1,995 s each on 4 vCPUs (AMD EPYC, Intel Xeon).", "r²SCAN relaxation of the glass in our DFT code, 6 runs (100 atoms): 135 to 831 s each on 16 vCPUs (AMD EPYC).", "levels of the glass in our DFT code, once with HSE06 and twice with dielectric-dependent PBE0, 6 runs (100 atoms): 531 to 915 s each on 16 vCPUs (AMD EPYC, Intel Xeon).", "melt and quench of the insulator on the channel with PET-MAD, 10 runs (245 atoms): 1,055 to 3,282 s each on 16 vCPUs (AMD EPYC, Intel Xeon).", "r²SCAN relaxation of the stack in our DFT code, 10 runs (245 atoms): 354 to 1,009 s each on 16 vCPUs (AMD EPYC, Intel Xeon)."]}